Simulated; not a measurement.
{"formula": "SrNi2Al9", "space_group": "P6/mmm", "property": "shifts of the vibrations at Γ with pressure", "method": {"name": "harmonic modes at Γ, from force constants by perturbation theory in r²SCAN, in cells with 2% less and more volume, with the shape and atoms relaxed", "program": "The DFT code, with our own scripts for the modes and their slopes", "known_error": "In our only test on a metal, Sb, the slope was nearly twice the measured one, while in 14 insulators without moments, half of 62 measured slopes, all under 10 cm⁻¹ per GPa, were met within 0.4."}, "notes": ["A Grüneisen parameter is −d ln ν/d ln V, and a slope is that times the frequency over the bulk modulus, both at zero pressure and 0 K.", "In our tests, two codes' Grüneisen parameters differed by up to 0.15 for lines above 170 cm⁻¹, and mostly by up to 0.4 for those from 90 to 150, and none under 90 was compared. For a line near 90 cm⁻¹ that pressure softens fast, they were −5.9 and −4.4.", "In our tests on 20 non-magnetic metals in r²SCAN, 1.5 times the k-points along each axis changed the highest line's Grüneisen parameter by 3% or less in 18, and by 10 and 14% in the other two.", "The k-points can move a metal's low modes far: in our tests a denser mesh raised one by half in one metal, and made a large imaginary one real in another."], "caution": "Some of these results are doubtful; see the notes after them.", "values": {"highest_mode_slope_cm-1_per_GPa": 7.9, "highest_mode_gruneisen_parameter": 1.5, "least_gruneisen_parameter_of_modes_from_50_cm-1": 0.85, "modes": [{"frequency_cm-1": 59, "symmetry": "B1u", "allowed_in": "neither Raman nor infrared", "gruneisen_parameter": 3.8, "slope_cm-1_per_GPa": 2.6, "kinetic_energy_and_motion": "Al 100%"}, {"frequency_cm-1": 77, "symmetry": "E1u", "allowed_in": "infrared", "gruneisen_parameter": 2.3, "slope_cm-1_per_GPa": 2.0, "kinetic_energy_and_motion": "Sr 76%"}, {"frequency_cm-1": 96, "symmetry": "A2u", "allowed_in": "infrared", "gruneisen_parameter": 2.4, "slope_cm-1_per_GPa": 2.6, "kinetic_energy_and_motion": "Sr 79%"}, {"frequency_cm-1": 145, "symmetry": "B1g", "allowed_in": "neither Raman nor infrared", "gruneisen_parameter": 1.4, "slope_cm-1_per_GPa": 2.2, "kinetic_energy_and_motion": "Ni 82%, Al 18%"}, {"frequency_cm-1": 166, "symmetry": "E1u", "allowed_in": "infrared", "gruneisen_parameter": 1.0, "slope_cm-1_per_GPa": 1.9, "kinetic_energy_and_motion": "Al 85%"}, {"frequency_cm-1": 189, "symmetry": "A2u", "allowed_in": "infrared", "gruneisen_parameter": 1.56, "slope_cm-1_per_GPa": 3.4, "kinetic_energy_and_motion": "Ni 51%, Al 48%"}, {"frequency_cm-1": 195, "symmetry": "E2u", "allowed_in": "neither Raman nor infrared", "gruneisen_parameter": 1.55, "slope_cm-1_per_GPa": 3.4, "kinetic_energy_and_motion": "Al 100%"}, {"frequency_cm-1": 200, "symmetry": "E2g", "allowed_in": "Raman", "gruneisen_parameter": 1.41, "slope_cm-1_per_GPa": 3.2, "kinetic_energy_and_motion": "Al 80%, Ni 20%"}, {"frequency_cm-1": 205, "symmetry": "A2g", "allowed_in": "neither Raman nor infrared", "gruneisen_parameter": 1.43, "slope_cm-1_per_GPa": 3.4, "kinetic_energy_and_motion": "Al 100%"}, {"frequency_cm-1": 228, "symmetry": "E1u", "allowed_in": "infrared", "gruneisen_parameter": 1.62, "slope_cm-1_per_GPa": 4.2, "kinetic_energy_and_motion": "Al 77%, Ni 20%"}, {"frequency_cm-1": 247, "symmetry": "E1g", "allowed_in": "Raman", "gruneisen_parameter": 1.61, "slope_cm-1_per_GPa": 4.5, "kinetic_energy_and_motion": "Al 100%"}, {"frequency_cm-1": 252, "symmetry": "E2g", "allowed_in": "Raman", "gruneisen_parameter": 1.67, "slope_cm-1_per_GPa": 4.8, "kinetic_energy_and_motion": "Ni 65%, Al 35%"}, {"frequency_cm-1": 267, "symmetry": "E1u", "allowed_in": "infrared", "gruneisen_parameter": 1.55, "slope_cm-1_per_GPa": 4.7, "kinetic_energy_and_motion": "Al 91%"}, {"frequency_cm-1": 274, "symmetry": "E2g", "allowed_in": "Raman", "gruneisen_parameter": 1.59, "slope_cm-1_per_GPa": 5.0, "kinetic_energy_and_motion": "Al 85%"}, {"frequency_cm-1": 285, "symmetry": "B1u", "allowed_in": "neither Raman nor infrared", "gruneisen_parameter": 2.14, "slope_cm-1_per_GPa": 7.0, "kinetic_energy_and_motion": "Al 100%"}, {"frequency_cm-1": 287, "symmetry": "E2u", "allowed_in": "neither Raman nor infrared", "gruneisen_parameter": 1.56, "slope_cm-1_per_GPa": 5.1, "kinetic_energy_and_motion": "Al 100%"}, {"frequency_cm-1": 287, "symmetry": "B2u", "allowed_in": "neither Raman nor infrared", "gruneisen_parameter": 0.85, "slope_cm-1_per_GPa": 2.8, "kinetic_energy_and_motion": "Al 100%"}, {"frequency_cm-1": 287, "symmetry": "B1g", "allowed_in": "neither Raman nor infrared", "gruneisen_parameter": 1.42, "slope_cm-1_per_GPa": 4.7, "kinetic_energy_and_motion": "Al 82%, Ni 18%"}, {"frequency_cm-1": 306, "symmetry": "A1g", "allowed_in": "Raman", "gruneisen_parameter": 1.09, "slope_cm-1_per_GPa": 3.8, "kinetic_energy_and_motion": "Al 100%"}, {"frequency_cm-1": 314, "symmetry": "A2u", "allowed_in": "infrared", "gruneisen_parameter": 1.66, "slope_cm-1_per_GPa": 5.9, "kinetic_energy_and_motion": "Al 89%"}, {"frequency_cm-1": 444, "symmetry": "B2u", "allowed_in": "neither Raman nor infrared", "gruneisen_parameter": 1.37, "slope_cm-1_per_GPa": 6.9, "kinetic_energy_and_motion": "Al 100%"}, {"frequency_cm-1": 460, "symmetry": "E1u", "allowed_in": "infrared", "gruneisen_parameter": 1.5, "slope_cm-1_per_GPa": 7.9, "kinetic_energy_and_motion": "Al 82%, Ni 18%"}], "bulk_modulus_GPa": 88, "percent_change_of_axes_for_1_percent_of_volume": {"a": 0.32, "c": 0.35}}, "structure": {"cell": {"a": 7.873, "c": 3.911}, "sites": [["Sr", "1a", 0, 0, 0], ["Ni", "2c", "1/3", "2/3", 0], ["Al", "3f", 0.5, 0, 0], ["Al", "6m", 0.2128, 0.4256, 0.5]], "relaxed_in": "r²SCAN", "starting_structure": "a calculated one from the Materials Project"}, "ground_state": {"method": "r²SCAN", "program": "dft", "energy_above_hull_meV_per_atom": 0, "magnetic_order": "none"}, "notes_on_the_results": {"notes": ["If it's really a metal, free electrons largely hide the infrared lines.", "A separate calculation of its harmonic spectrum, by frozen waves, found no imaginary mode at its own wavevectors."]}, "run_times": {"this_property": ["r²SCAN relaxation in a fixed cell, 5 runs (12 atoms, 637 k-points): from 10 s to 17 s (both of those: 3 steps) on 16 vCPUs (AMD EPYC), summing to 63 s.", "r²SCAN DFPT Γ-point phonons with their ground state, 3 runs (12 atoms, 637 k-points): 8.1 to 8.3 min each on 16 vCPUs (AMD EPYC), summing to 25 min.", "Together these used 6.8 vCPU-hours."]}}